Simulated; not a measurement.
{"formula": "VAu2", "space_group": "Cmcm", "property": "formation and cohesive energy", "units": {"formation energy": "eV per atom", "cohesive energy": "eV per atom"}, "notes": ["The measured volume is a single paper's, mostly at room temperature, and other papers' can differ from it by 1 or 2%.", "These energies are for 0 K, without zero-point motion, and without spin–orbit coupling unless their method names it.", "The starting structure is a measured one from the Crystallography Open Database, with 6 atoms in the primitive cell.", "It is sometimes given in Amm2, a subgroup of this structure's Cmcm.", "Each ground state has the lowest of a few collinear magnetic orders, which needn't be the real crystal's.", "A method without structure_from relaxed the crystal itself. Its time sums all of its runs on this crystal, with any search of magnetic orders. A method with structure_from starts from that ground state, whose runs its time leaves out, and so does one with relaxed_again_from, which then relaxes the crystal by its own method. Runs on elements and free atoms, which many crystals share, are mostly left out too. Machines differ, so like runs' times can differ severalfold. K-points are counted before symmetry."], "calculated": {"learned potentials": [{"method": "MACE-MPA-0 (a learned potential that was trained on PBE), at its own relaxed structure and not DFT's", "program": "UPET 0.3.1; MACE 0.3.16; ASE 3.30", "qualified_as": {"formation energy": "in space group I4/mmm"}, "values": {"formation energy": 0.02}, "vCPU_hours": 0.29, "longest_run": "The learned potentials MACE-MPA-0, PET-MAD, PET-OMat and PET-OMATPES, relaxation in each (12 atoms): 30 s on 4 vCPUs (Intel Xeon)", "time_is_shared_with": ["PET-OMATPES", "PET-OMat"]}, {"method": "PET-OMat (a learned potential that was trained on PBE), at its own relaxed structure and not DFT's", "program": "UPET 0.3.1; MACE 0.3.16; ASE 3.30", "qualified_as": {"formation energy": "in space group I4/mmm"}, "values": {"formation energy": -0.021}, "vCPU_hours": 0.29, "longest_run": "The learned potentials MACE-MPA-0, PET-MAD, PET-OMat and PET-OMATPES, relaxation in each (12 atoms): 30 s on 4 vCPUs (Intel Xeon)", "time_is_shared_with": ["PET-OMATPES", "MACE-MPA-0"]}, {"method": "PET-OMATPES (a learned potential that was trained on r²SCAN), at its own relaxed structure and not DFT's", "program": "UPET 0.3.1; MACE 0.3.16; ASE 3.30", "qualified_as": {"formation energy": "in space group I4/mmm"}, "values": {"formation energy": -0.072}, "vCPU_hours": 0.29, "longest_run": "The learned potentials MACE-MPA-0, PET-MAD, PET-OMat and PET-OMATPES, relaxation in each (12 atoms): 30 s on 4 vCPUs (Intel Xeon)", "time_is_shared_with": ["PET-OMat", "MACE-MPA-0"]}], "the local density approximation": [{"method": "LDA", "program": "our DFT code", "notes": ["Its PAW files were made for PBE, and in tests two programs' LDA formation energies typically differed by 0.01 eV per atom, and by 0.02 in oxides."], "values": {"formation energy": -0.019}, "volume_above_measured_percent": -4.6, "magnetic_order": "antiferromagnetic, undecided", "vCPU_hours": 1.1, "longest_run": "Our DFT code, LDA single point (12 atoms, 192 k-points, spin-polarised, light settings): 54 s on 4 vCPUs (Intel Xeon)"}], "GGAs": [{"method": "AM05", "program": "VASP 6.6.1", "values": {"formation energy": -0.026}, "volume_above_measured_percent": -1.2, "magnetic_order": "antiferromagnetic"}, {"method": "BLYP", "program": "our DFT code", "values": {"formation energy": -0.054}, "volume_above_measured_percent": 13.4, "magnetic_order": "antiferromagnetic", "vCPU_hours": 1.8, "longest_run": "Our DFT code, BLYP single point (24 atoms, 72 k-points, spin-polarised, light settings): 90 s on 4 vCPUs (Intel Xeon)"}, {"method": "PBE", "program": "VASP 6.6.1", "values": {"formation energy": -0.04}, "volume_above_measured_percent": 5.3, "magnetic_order": "antiferromagnetic"}, {"method": "PBE", "program": "our DFT code", "values": {"formation energy": -0.042}, "volume_above_measured_percent": 5.2, "magnetic_order": "antiferromagnetic", "vCPU_hours": 2.0, "longest_run": "Our DFT code, PBE relaxation (12 atoms, 245 k-points, spin-polarised, 8 steps): 1.7 min on 16 vCPUs (Intel Xeon)"}, {"method": "PBEsol", "program": "our DFT code", "values": {"formation energy": -0.042}, "volume_above_measured_percent": -0.5, "magnetic_order": "antiferromagnetic", "vCPU_hours": 2.2, "longest_run": "Our DFT code, PBEsol single point with band energies (6 atoms, 980 k-points, bands at 590 k-points, spin-polarised): 90 s on 16 vCPUs (Intel Xeon)"}, {"method": "PBEsol", "program": "VASP 6.6.1", "values": {"formation energy": -0.04}, "volume_above_measured_percent": -0.5, "magnetic_order": "antiferromagnetic"}, {"method": "revPBE", "program": "our DFT code", "values": {"formation energy": -0.054}, "volume_above_measured_percent": 7.8, "magnetic_order": "antiferromagnetic", "vCPU_hours": 1.4, "longest_run": "Our DFT code, revPBE single point (12 atoms, 192 k-points, spin-polarised, light settings): 73 s on 4 vCPUs (Intel Xeon)"}, {"method": "RPBE", "program": "our DFT code", "values": {"formation energy": -0.058}, "volume_above_measured_percent": 8.8, "magnetic_order": "antiferromagnetic", "vCPU_hours": 2.3, "longest_run": "Our DFT code, RPBE relaxation (12 atoms, 245 k-points, spin-polarised, 8 steps): 2.5 min on 16 vCPUs (Intel Xeon)"}], "GGAs with dispersion forces": [{"method": "BEEF-vdW", "program": "VASP 6.6.1", "values": {"formation energy": -0.004}, "volume_above_measured_percent": 9.8, "magnetic_order": "antiferromagnetic"}, {"method": "optB86b-vdW", "program": "VASP 6.6.1", "values": {"formation energy": -0.041}, "volume_above_measured_percent": 2.4, "magnetic_order": "antiferromagnetic"}, {"method": "optB88-vdW", "program": "VASP 6.6.1", "values": {"formation energy": -0.048}, "volume_above_measured_percent": 5.4, "magnetic_order": "antiferromagnetic"}, {"method": "PBE+D3", "program": "our DFT code", "values": {"formation energy": -0.025}, "volume_above_measured_percent": 0.5, "magnetic_order": "antiferromagnetic", "vCPU_hours": 1.7, "longest_run": "Our DFT code, PBE+D3 relaxation (12 atoms, 224 k-points, spin-polarised, 5 steps): 58 s on 16 vCPUs (Intel Xeon)"}, {"method": "rev-vdW-DF2", "program": "VASP 6.6.1", "values": {"formation energy": -0.038}, "volume_above_measured_percent": 2.8, "magnetic_order": "antiferromagnetic"}, {"method": "revPBE+D3", "program": "our DFT code", "values": {"formation energy": -0.019}, "volume_above_measured_percent": -1.5, "magnetic_order": "antiferromagnetic", "vCPU_hours": 1.6, "longest_run": "Our DFT code, revPBE+D3 single point (12 atoms, 180 k-points, spin-polarised, light settings): 63 s on 4 vCPUs (Intel Xeon)"}, {"method": "rVV10", "program": "VASP 6.6.1", "values": {"formation energy": 0.005}, "volume_above_measured_percent": 8.1, "magnetic_order": "antiferromagnetic"}, {"method": "vdW-DF-cx", "program": "VASP 6.6.1", "values": {"formation energy": -0.045}, "volume_above_measured_percent": 0.5, "magnetic_order": "antiferromagnetic"}, {"method": "vdW-DF2", "program": "VASP 6.6.1", "values": {"formation energy": -0.013}, "volume_above_measured_percent": 18.8, "magnetic_order": "antiferromagnetic", "notes_on_the_results": {"notes": ["Its relaxed structure has space group I4/mmm."]}}, {"method": "vdW-DF3-opt2", "program": "VASP 6.6.1", "values": {"formation energy": -0.036}, "volume_above_measured_percent": 2.3, "magnetic_order": "antiferromagnetic"}, {"method": "BEEF-vdW, with its ensemble's spread", "program": "VASP 6.6.1", "relaxed_again_from": "r²SCAN", "magnetic_order_of_its_ground_state": "antiferromagnetic", "uncertainty_of_the_calculation": {"formation energy": 0.19}, "values": {"formation energy": -0.004}}], "meta-GGAs": [{"method": "LAK", "program": "VASP 6.6.1", "values": {"formation energy": -0.116}, "volume_above_measured_percent": 13.1, "magnetic_order": "antiferromagnetic", "notes_on_the_results": {"notes": ["Its relaxed structure has space group I4/mmm.", "Its formation energy is from bcc V (space group Im-3m, antiferromagnetic in LAK, unlike the real metal) and fcc Au (space group Fm-3m)."]}}, {"method": "MS2", "program": "VASP 6.6.1", "notes": ["In our tests on magnetic metals, MS2's runs in VASP on one structure settled in states up to 0.17 eV per atom apart."], "values": {"formation energy": -0.203}, "volume_above_measured_percent": 1.6, "magnetic_order": "antiferromagnetic"}, {"method": "revTPSS", "program": "VASP 6.6.1", "notes": ["In our tests this functional took one or more elements, which it isn't run on, to energies that seem too low by over 0.1 eV per atom. A compound could do the same."], "values": {"formation energy": -0.05}, "volume_above_measured_percent": 0.5, "magnetic_order": "antiferromagnetic"}, {"method": "r²SCAN", "program": "our DFT code", "values": {"formation energy": -0.168, "cohesive energy": 4.01}, "volume_above_measured_percent": 4.8, "magnetic_order": "antiferromagnetic", "vCPU_hours": 2.3, "longest_run": "Our DFT code, r²SCAN relaxation (12 atoms, 480 k-points, spin-polarised, 5 steps): 92 s on 16 vCPUs (Intel Xeon)"}, {"method": "r²SCAN", "program": "VASP 6.6.1", "values": {"formation energy": -0.17, "cohesive energy": 3.98}, "volume_above_measured_percent": 4.9, "magnetic_order": "antiferromagnetic"}, {"method": "r²SCAN", "program": "ABINIT 10.8.3", "values": {"formation energy": -0.166}, "volume_above_measured_percent": 5.2, "magnetic_order": "antiferromagnetic"}, {"method": "r²SCAN+D3", "program": "our DFT code", "values": {"formation energy": -0.155}, "volume_above_measured_percent": 2.6, "magnetic_order": "antiferromagnetic", "vCPU_hours": 2.6, "longest_run": "Our DFT code, r²SCAN+D3 single point (12 atoms, 160 k-points, spin-polarised, light settings): 88 s on 4 vCPUs (Intel Xeon)"}, {"method": "r²SCAN+D4", "program": "our DFT code", "values": {"formation energy": -0.166}, "volume_above_measured_percent": 3.6, "magnetic_order": "antiferromagnetic", "vCPU_hours": 2.3, "longest_run": "Our DFT code, r²SCAN+D4 relaxation (6 atoms, 448 k-points, spin-polarised, 5 steps): 54 s on 16 vCPUs (AMD EPYC)"}, {"method": "r²SCAN+rVV10", "program": "our DFT code", "values": {"formation energy": -0.16, "cohesive energy": 4.35}, "volume_above_measured_percent": 3.0, "magnetic_order": "antiferromagnetic", "vCPU_hours": 2.9, "longest_run": "Our DFT code, r²SCAN+rVV10 relaxation (12 atoms, 486 k-points, spin-polarised, 4 steps): 1.7 min on 16 vCPUs (Intel Xeon)"}, {"method": "SCAN", "program": "VASP 6.6.1", "values": {"formation energy": -0.31}, "volume_above_measured_percent": 2.1, "magnetic_order": "antiferromagnetic", "notes_on_the_results": {"notes": ["Its formation energy is from bcc V (space group Im-3m, ferromagnetic in SCAN, unlike the real metal) and fcc Au (space group Fm-3m)."]}}, {"method": "r²SCAN+rVV10, corrected for spin–orbit coupling", "program": "our DFT code", "structure_from": "r²SCAN+rVV10", "spin_orbit_shift_from": {"formation energy": "r²SCAN+rVV10+SOC in our DFT code", "cohesive energy": "r²SCAN+rVV10+SOC in our DFT code"}, "values": {"formation energy": -0.185}, "vCPU_hours": 0.97, "longest_run": "Our DFT code, r²SCAN+rVV10+SOC single point with density of states (6 atoms, 192 k-points, 1,536-point k-mesh for the density of states): 3.6 min on 16 vCPUs (Intel Xeon)"}, {"method": "r²SCAN, corrected for spin–orbit coupling", "program": "our DFT code", "structure_from": "r²SCAN", "spin_orbit_shift_from": {"formation energy": "r²SCAN+SOC in our DFT code", "cohesive energy": "r²SCAN+SOC in our DFT code"}, "values": {"formation energy": -0.192}, "vCPU_hours": 0.76, "longest_run": "Our DFT code, r²SCAN+SOC single point with density of states (6 atoms, 192 k-points, 1,536-point k-mesh for the density of states): 2.8 min on 16 vCPUs (AMD EPYC)"}], "hybrid functionals": [{"method": "HSE06", "program": "our DFT code", "values": {"formation energy": -0.309}, "volume_above_measured_percent": 6.8, "magnetic_order": "antiferromagnetic", "vCPU_hours": 70, "longest_run": "Our DFT code, HSE06 relaxation (12 atoms, 96 k-points, spin-polarised, 7 steps): 1.7 h on 32 vCPUs (Intel Xeon)", "notes_on_the_results": {"notes": ["Its formation energy is from bcc V (space group Im-3m, ferromagnetic in the lowest state that our search found in HSE06, unlike the real metal; the moments lower it by about 35 meV per atom) and fcc Au (space group Fm-3m)."]}}, {"method": "HSE06+D3", "program": "our DFT code", "values": {"formation energy": -0.256}, "volume_above_measured_percent": 0.2, "magnetic_order": "antiferromagnetic", "vCPU_hours": 32, "longest_run": "Our DFT code, HSE06+D3 relaxation (12 atoms, 96 k-points, spin-polarised, 8 steps): 37 min on 32 vCPUs (AMD EPYC)", "notes_on_the_results": {"notes": ["Its formation energy is from bcc V (space group Im-3m, ferromagnetic in the lowest state that our search found in HSE06+D3, unlike the real metal; the moments lower it by about 35 meV per atom) and fcc Au (space group Fm-3m)."]}}, {"method": "HSEsol", "program": "our DFT code", "values": {"formation energy": -0.265}, "volume_above_measured_percent": 2.4, "magnetic_order": "antiferromagnetic", "vCPU_hours": 35, "longest_run": "Our DFT code, HSEsol relaxation (12 atoms, 96 k-points, spin-polarised, 7 steps): 44 min on 32 vCPUs (Intel Xeon)", "notes_on_the_results": {"notes": ["Its formation energy is from bcc V (space group Im-3m, ferromagnetic in the lowest state that our search found in HSEsol, unlike the real metal) and fcc Au (space group Fm-3m)."]}}, {"method": "r²SCAN0", "program": "our DFT code", "values": {"formation energy": -0.462}, "volume_above_measured_percent": 7.3, "magnetic_order": "antiferromagnetic", "vCPU_hours": 68, "longest_run": "Our DFT code, r²SCAN0 relaxation (12 atoms, 96 k-points, spin-polarised, 5 steps): 61 min on 32 vCPUs (Intel Xeon)", "notes_on_the_results": {"notes": ["Its formation energy is from bcc V (space group Im-3m, ferromagnetic in the lowest state that our search found in r²SCAN0, unlike the real metal) and fcc Au (space group Fm-3m)."]}}, {"method": "HSE06, corrected for spin–orbit coupling", "program": "our DFT code", "structure_from": "HSE06", "spin_orbit_shift_from": {"formation energy": "r²SCAN+SOC in our DFT code"}, "values": {"formation energy": -0.329}, "vCPU_hours": 0.65, "longest_run": "Our DFT code, r²SCAN+SOC single point with density of states (6 atoms, 192 k-points, 1,536-point k-mesh for the density of states): 2.5 min on 16 vCPUs (AMD EPYC)", "notes_on_the_results": {"notes": ["Its formation energy is from bcc V (space group Im-3m, ferromagnetic in the lowest state that our search found in HSE06, unlike the real metal; the moments lower it by about 35 meV per atom) and fcc Au (space group Fm-3m)."]}}]}, "without_a_value": [{"methods": ["PBE+U in our DFT code"], "why": "Our set-up doesn't run it: PBE+U's Hubbard U and elements' energies were fitted to oxides, and don't hold in an alloy."}, {"methods": ["r²SCAN-L in VASP"], "why": "It gave no result. The electrons settled in another state when the bands were calculated."}, {"methods": ["AFQMC on cohesion, on r²SCAN in our DFT code"], "why": "Our set-up doesn't run it: As it's set up here, AFQMC walks closed shells at one k-point, so it takes only an insulator without moments, and this crystal isn't one."}, {"methods": ["diffusion Monte Carlo on cohesion, on r²SCAN in our DFT code"], "why": "Our set-up doesn't run it: As it's set up here, diffusion Monte Carlo takes only an insulator without moments, and this crystal isn't one."}], "notes_on_the_results": {"notes_on_several_methods": [{"methods": ["AM05", "BLYP", "PBE", "PBEsol", "revPBE", "RPBE", "BEEF-vdW", "optB86b-vdW", "optB88-vdW", "PBE+D3", "rev-vdW-DF2", "revPBE+D3", "rVV10", "vdW-DF-cx", "vdW-DF3-opt2", "BEEF-vdW, with its ensemble's spread", "MS2", "revTPSS", "r²SCAN", "r²SCAN+D3", "r²SCAN+D4", "r²SCAN+rVV10", "SCAN", "r²SCAN+rVV10, corrected for spin–orbit coupling", "r²SCAN, corrected for spin–orbit coupling"], "note": "Its relaxed structure has space group Immm."}, {"methods": ["HSE06", "HSE06+D3", "HSEsol", "r²SCAN0", "HSE06, corrected for spin–orbit coupling"], "note": "Its relaxed structure has space group Immm, to within 0.1 Å."}]}}